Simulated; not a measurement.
{"formula": "LuNbO4", "space_group": "C2/c", "property": "point defect", "of": {"defect": "W on Nb's site"}, "method": {"name": "HSE06 supercell at one k-point, with the atoms held where r²SCAN left them after a search in PBEsol, and corrected for its size", "program": "VASP 6.6.1, with our DFT code for the band gap and the permittivities, and pydefect 0.10.1 for the correction", "known_error": "Twenty donors' levels were 0.13 eV from measured ones on average, but the eight deeper than 0.1 eV were 0.3 off and the worst 1.2."}, "notes": ["Charges from +1 to −1 were calculated, in a supercell of 60 atoms whose images lie 9.7 Å apart. There, at one mean-value k-point, away from Γ, VASP relaxed nine defect structures with PBEsol, and then, with r²SCAN, the best at each charge that the defect held. A relaxation stops, often at its first step in the second functional, once it is predicted to gain under 4 meV more in the first or 8 meV in the second, and that gain is counted. One that runs out of steps may have up to 50 meV left. The size correction (after Kumagai and Oba) uses a static permittivity of 14 to 30 by axis.", "Where W has a partly filled d or f shell, its levels are less sure, since its structures and spins are r²SCAN's, and a hybrid too can misplace such a shell.", "Each charge's spin was chosen in PBEsol, at a k-point that splits degenerate levels, so a higher one may be the true one. Only the nearest neighbours are listed, so longer bonds may be left out.", "The remaining notes are on the crystal's structure and ground state.", "In a wide-gap oxide of Ti, V, Nb, Ta, Mo or W, the gap in r²SCAN is typically 0 to 15% below the measured edge of absorption, by our tests."], "caution": "Some of these results are doubtful; see the notes after them.", "structure": {"cell": {"a": 7.014, "b": 10.833, "c": 5.054, "beta": 132.17}, "sites": [["Lu", "4e", 0, 0.1282, 0.25], ["Nb", "4e", 0, 0.6097, 0.25], ["O", "8f", 0.1651, 0.2881, 0.6631], ["O", "8f", 0.2499, 0.0324, 0.793]], "relaxed_in": "r²SCAN", "starting_structure": "a calculated one from the Materials Project"}, "values": {"host_band_gap_eV": 5.23, "stable_charges": [1, 0, -1], "transition_levels": [{"charges": "+1/0", "above_valence_band_eV": 3.79, "below_conduction_band_eV": 1.43}, {"charges": "0/-1", "above_valence_band_eV": 4.67, "below_conduction_band_eV": 0.55}]}, "ground_state": {"method": "r²SCAN", "program": "our DFT code", "energy_above_hull_meV_per_atom": 0, "magnetic_order": "none"}, "notes_on_the_results": {"notes": ["VASP then ran HSE06 on three of the defect's structures and on the perfect cell, with the atoms held. Those are the states that were stable in r²SCAN or might become so, and the hybrid hasn't tested any other charge. The valence-band top is the perfect cell's highest level, moved by r²SCAN's step from its k-point to the true top, and the gap of 5.2 eV is HSE06's by our DFT code.", "As the Fermi level rises through the gap, the defect's charge goes from +1 to 0, then −1. (+1/0) lies 3.79 eV above the valence-band top and 1.43 eV below the conduction-band bottom. (0/−1) lies 4.67 eV above the valence-band top and 0.55 eV below the conduction-band bottom.", "Counting from the valence-band top, the study from r²SCAN's energies, in the same gap, has (+1/0) at 3.93 eV; (0/−1) at 4.64 eV.", "At a charge of +1, it has 4 O at 1.80 to 1.86 Å, where Nb had 4 O at 1.86 to 1.92 Å. At a charge of 0, with one unpaired electron and 87% of the atoms' spin on one W, it has 4 O at 1.88 Å, where Nb had 4 O at 1.86 to 1.92 Å. At a charge of −1, with two unpaired electrons and 85% of the atoms' spin on one W, it has 6 O at 1.94 to 2.34 Å, where Nb had 6 O at 1.86 to 2.45 Å.", "At a charge of −1, HSE06 leaves a force of 0.8 eV/Å, net of any in the perfect cell, on an atom, so that state might gain up to some tenths of an eV by relaxing.", "In the study in r²SCAN, the last electron at a charge of −1 is bound hardly more deeply, if at all, than one that traps itself in the perfect crystal, which gains 0.65 eV with its self-interaction avoided. So it may belong or pass to the host, and that charge may not be stable. In such a compound of Nb, HSE06's gap may be too wide as well as too narrow, and the levels' depths err with it."]}, "run_times": {"this_property": ["Our DFT code, r²SCAN single point (12 atoms, 75 k-points): 7 s on 4 vCPUs (AMD EPYC).", "Our DFT code, HSE06 single point with band energies (12 atoms, 45 k-points, bands at 6 k-points): 54 s on 16 vCPUs (AMD EPYC).", "Our DFT code, r²SCAN single point with band energies (12 atoms, 128 k-points, bands at 4 k-points): 8 s on 4 vCPUs (AMD EPYC).", "Our DFT code, r²SCAN DFPT Γ-point phonons, permittivity and Born charges with their ground state (12 atoms, 75 k-points, further k-points of its own for the field's response): 22 s on 16 vCPUs (AMD EPYC).", "pydefect, finite-size charge corrections, 11 runs: 1 to 4 s each on 4 vCPUs (AMD EPYC), summing to 28 s.", "Its runs, timed or not, include those on the perfect crystal, and the semilocal search for the defect's structures."]}}